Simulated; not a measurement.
{"property": "migration barrier of a dopant or an impurity", "host": "Si3N4", "host_structure": "β-phase", "guest": "Fe", "defect": "interstitial Fe", "charge": 0, "unpaired_electrons": 2, "choice_of_charge": "A rough first look in r²SCAN tried the charges +3, +2, +1 and 0. This one was taken as the lowest of those over part of the gap. It needn't be the stable one at a given Fermi level.", "definition": "The highest point of the lowest path that was found on which the guest can travel without end in at least one direction, counted from the defect's lowest form (a form is a relaxed local minimum), at a fixed charge and spin. As for diffusion in equilibrium, the path needn't pass through that form, though a guest that starts there has to get out of it first. The guest may take a host atom's site while that atom stays beside it (within 3.3 Å for the lowest form, unless the path has a lower one, and about 4.3 Å on the way, or 0.3 Å more in the larger cell). It leaves out the energy to form the defect, and any trapping at others.", "method": "Plane-wave PAW DFT in our DFT code, on the host's r²SCAN lattice, with the supercell fixed and all atoms free. Forms were relaxed from many starts and joined by climbing-image elastic bands, in r²SCAN at 420 eV, in 126 sites with one mean-value k-point. The search then went on from its low forms and hops in 280 sites with the Γ point. In all it took 101 relaxations and 47 bands in r²SCAN. r²SCAN's barrier is from single points on the deciding structures, at 520 eV with one mean-value k-point. HSE06's adds to each of those the change from r²SCAN to HSE06 in the 126-site cell, where both relaxed the forms and the bands. HSE06 had no search of its own. The number of unpaired electrons was held, and a path on which it changes could be lower. There is no zero-point, thermal, spin–orbit or added dispersion term.", "known_errors": "Against measured barriers of interstitials, r²SCAN missed 13 in covalent semiconductors, mostly silicon, by 0.11 eV on average (at worst 0.75 too low); 5 of H, Li and He in TiO₂, SnO₂ and In₂O₃ by 0.42 eV on average (at worst 1.15 too low); and 10 loosely measured ones, most in nitrides, by 0.43 eV on average (at worst 1.15 too low). HSE06 did about as well. None was of a halogen or in HfO₂, ZrO₂ or Al₂O₃, and a measured barrier can include trapping or be along a harder direction. The search can miss a lower form or path. A second one, with other random starts and twice the effort, moved 3 of 97 barriers by over 0.1 eV. VASP, on the same structures, came within 0.02 eV of 18 r²SCAN barriers of closed-shell defects in hosts with a gap, on average, and 0.11 at worst.", "migration_barrier_eV": {"r2SCAN": 0.37, "HSE06": 0.4}, "r2SCAN_barrier_is_for_travel": "along [0 0 1]", "directions": {"about": "These are r²SCAN's as relaxed, and those by extent count from form A. Directions and planes are in the conventional cell, and stand for their equivalents, which together may span more dimensions than one path does. All but the lowest had a lighter search, and so are upper bounds.", "r2SCAN_barriers_by_extent_of_travel_eV": {"along [0 0 1]": 0.38}}, "path": {"about": "Structures and energies here are r²SCAN's as relaxed, before the final single points, and energies count from form A. A letter stands for all of a form's copies by symmetry, and a hop may be taken either way. Up to five of the lowest forms are listed, with those on the path. Other atoms than those named may lie well off their sites.", "forms": {"A": {"r2SCAN_energy_eV": 0.0, "is": "Fe between the sites. Nearest to the guest are 6 N at 2.46 to 2.48 Å and at least 6 Si at 2.76 to 2.78 Å."}, "B": {"r2SCAN_energy_eV": 1.51, "is": "Fe between the sites. Nearest to the guest are 5 N at 1.99 to 2.19 Å and 5 Si at 2.20 to 2.34 Å."}}, "hops": [{"hop": 1, "between": ["A", "A"], "largest_moves": "Fe by 1.5 Å", "r2SCAN_energies_along_it_eV": [0.0, 0.12, 0.38, 0.12, 0.0], "is_the_highest": true, "its_moments_or_occupations_change_on_the_way": true}], "a_sequence_of_hops_that_repeats": [1], "at_the_highest_saddle": "Nearest to the guest are 2 N at 2.15 to 2.18 Å, 1 Si at 2.23 Å and 2 N at 2.46 Å."}, "other_spins_with_energies_over_this_lowest_form": [{"unpaired_electrons": 4, "lowest_form_eV": {"r2SCAN_in_the_smaller_cell": 0.47}, "top_of_its_path_eV": {"r2SCAN_in_the_smaller_cell": 0.85}}], "r2SCAN_as_relaxed_by_sites_in_the_supercell_eV": {"126": 0.38, "280": 0.38, "126, for the larger cell's form and saddle": 0.38}, "structures": {"about": "The cells are the host's r²SCAN ones. The atoms are those within 4.5 Å of the guest, in Å from it, as r²SCAN relaxed them. The saddle needn't lie beside the lowest form.", "space_group": "P6_3/m (176)", "conventional_cell_ang": [[7.605, 0.0, 0.0], [-3.803, 6.587, 0.0], [0.0, 0.0, 2.906]], "supercell_ang": [[0.0, 0.0, 14.528], [15.211, 0.0, 0.0], [-7.606, 13.173, 0.0]], "lowest_form": ["Fe 0.00 0.00 0.00", "N -0.98 2.14 0.72", "N -1.35 -1.93 0.72", "N -2.35 0.21 -0.75", "N 2.35 -0.22 0.72", "N 1.37 1.93 -0.75", "N 1.00 -2.15 -0.75", "Si -2.41 1.13 0.73", "Si -0.21 2.66 -0.75", "Si 2.20 1.52 0.73", "Si -2.19 -1.52 -0.76", "Si 0.23 -2.66 0.73", "Si 2.42 -1.14 -0.75", "N -2.44 0.20 2.19", "N 1.40 2.01 2.19", "N 1.05 -2.22 2.19", "N -1.04 2.21 -2.21", "N -1.39 -2.01 -2.21", "N 2.44 -0.21 -2.21", "Si -0.19 2.67 2.19", "Si -2.21 -1.51 2.19", "Si 2.42 -1.17 2.19", "Si -2.41 1.16 -2.21", "Si 2.22 1.51 -2.21", "Si 0.21 -2.68 -2.21", "N -1.01 2.17 3.63", "N -1.36 -1.97 3.63", "N 2.39 -0.21 3.63", "N -2.38 0.20 -3.65", "N 1.38 1.96 -3.65", "N 1.02 -2.17 -3.65", "N -3.79 2.18 0.71", "N 0.01 4.38 -0.74", "N -3.79 -2.19 -0.74", "N 3.80 2.19 0.71", "N 0.01 -4.38 0.71", "N 3.80 -2.19 -0.74"], "highest_saddle": ["Fe 0.00 0.00 0.00", "N -2.14 -0.26 0.00", "N 1.60 1.48 0.00", "Si -0.02 2.23 0.00", "N -0.83 1.77 1.50", "N -0.83 1.77 -1.50", "Si -2.19 0.69 1.48", "Si -2.19 0.69 -1.48", "Si -1.99 -2.00 0.00", "N 1.21 -2.59 0.00", "Si 2.43 1.06 1.47", "Si 2.43 1.06 -1.47", "Si 2.64 -1.60 0.00", "N 2.63 -0.67 1.46", "N 2.63 -0.67 -1.46", "N -1.18 -2.47 -1.47", "N -1.18 -2.47 1.47", "Si 0.42 -3.14 1.46", "Si 0.42 -3.14 -1.46", "N -2.17 -0.26 2.92", "N -2.17 -0.26 -2.92", "N 1.59 1.51 -2.91", "N 1.59 1.51 2.91", "Si 0.01 2.23 2.93", "Si 0.01 2.23 -2.93", "N 0.22 3.94 0.00", "Si -2.00 -1.99 2.91", "Si -2.00 -1.99 -2.91", "N 1.23 -2.63 2.91", "N 1.23 -2.63 -2.91", "N -3.58 1.73 1.45", "N -3.58 1.73 -1.45", "Si 2.64 -1.62 2.91", "Si 2.64 -1.62 -2.91", "N -3.59 -2.66 0.00"]}, "warnings_in_any_run_including_those_set_aside": {"cutoff_below_recommended": "The cutoff of 420 eV is below the recommended 500 eV.", "changed_orbitals": "An atom's p, d or f electrons moved to other orbitals or atoms between two SCF runs.", "lost_moment": "An atom or the cell lost its initial magnetic moment.", "changed_spin": "The magnetic moment of an atom or the cell changed by 0.3 Bohr magnetons between two SCF runs.", "neb_electronic_states": "The barrier may be based on energies from two different electronic states.", "neb_end_point": "The first end point is at least 0.048 eV higher than another geometry on the same side of the energy maximum, so the barrier from this end point is underestimated."}, "run_times": ["a first look at one charge, with several r²SCAN relaxations side by side, in our DFT code (127 atoms): 793 s on 16 vCPUs (AMD EPYC).", "a stretch of the search, which is many r²SCAN relaxations and elastic bands, in our DFT code, 7 runs (127 to 281 atoms): 847 to 6,939 s each on 16 vCPUs (AMD EPYC, Intel Xeon).", "r²SCAN single point, in our DFT code, 8 runs (127 atoms): 17 to 44 s each on 16 vCPUs (AMD EPYC, Intel Xeon).", "r²SCAN single point, at the higher cutoff and on the finer mesh, in our DFT code, 2 runs (281 atoms): 111 to 137 s each on 16 vCPUs (AMD EPYC).", "relaxations in r²SCAN and then in HSE06, in our DFT code (127 atoms): 230 s on 16 vCPUs (AMD EPYC).", "elastic bands in r²SCAN and then in HSE06, with their ends' relaxations, in our DFT code (127 atoms): 2,192 s on 16 vCPUs (AMD EPYC).", "HSE06 single point, in our DFT code (127 atoms): 170 s on 16 vCPUs (AMD EPYC)."]}